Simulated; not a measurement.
{"formula": "Ba6CmO8", "space_group": "Fm-3m", "property": "orbital make-up of the electronic states", "method": {"name": "r²SCAN, with Löwdin's projections of the states", "program": "our DFT code", "known_error": "In our tests on 61 crystals, our DFT code and VASP agreed within 0.05 eV on a centre and 1 point on a share nine times in ten, but another choice of orbitals often changes a share by 10 to 60% of itself, and typically moves a centre by 0.1 eV, or by 0.3 for an early metal's d and 0.7 for a metal's p."}, "notes": ["Our DFT code projects the states on free atoms' orbitals, made orthogonal by Löwdin's method, and our own script averages over energy, so counts and shares are approximate.", "A shell's centre is the mean energy of the middle 80% of its filled states, over all its element's atoms, and its marks are the means around their 10% and 90% points. Its count includes its share of the bonds, so a formally empty shell has one too.", "What a shell has below the lowest energy that is counted, as in the 2s bands of N, O and F, is left out, so its count can be short.", "Energies are from the valence-band top, and states are counted down to −12 eV, or −17 for Ba 5p. A shell may have gaps between its marks, so its centre is a mean and needn't be a level. Weight in a distant band can pull a mark far out, and the centre too.", "In reality the 5f states of Cm are much changed by spin–orbit coupling and by correlation, which are left out, so their figures are only a rough guide.", "The shares of the highest filled and the lowest empty state are means over any states that are degenerate with them. Those within 0.3 eV can differ, since a flatter band nearby can outweigh that state.", "The rest of the states lies in shells that aren't named, such as most elements' outer s, or in no orbital, as between the atoms. Most metals' empty p shells aren't projected on, so their neighbours' counts and shares take in part of that weight.", "The empty d shell of Ba is projected on for the shares, and not for the counts.", "The d shells of Ba and Cm are wide enough to take in part of the neighbours' states, so their weight in the filled states can be too high.", "These states are calculated without spin–orbit coupling, which would split Ba 5p.", "The remaining notes are on the crystal's structure and ground state.", "Nearly all the compounds of Cm from which the hull is built are copies of like elements' compounds, so a missing competing phase is likelier than usual.", "A partly filled 5f shell has several states in r²SCAN, and a calculation can end in one that is up to 0.1 eV per atom above the lowest, with another gap and another ranking of the magnetic orders.", "The ground state's moments on curium are the spins alone, without the orbital moments that spin–orbit coupling brings. The real moments on curium, and their order, may be quite different, or they may vanish.", "r²SCAN puts the filled 5f levels of curium too high and the empty ones too low, so the real gap may be much wider than r²SCAN's, as it was by 1.5 to 2 eV in our tests of three dioxides.", "r²SCAN can choose the wrong magnetic order, or give one to a crystal that really has none."], "caution": "The crystal's structure or ground state is in some doubt; see the notes after the results.", "structure": {"cell": {"a": 10.901}, "sites": [["Ba", "24d", 0, 0.25, 0.25], ["Cm", "4a", 0, 0, 0], ["O", "8c", 0.25, 0.25, 0.25], ["O", "24e", 0.2087, 0, 0]], "relaxed_in": "r²SCAN", "starting_structure": "a guess, made by putting other elements into another crystal's structure, with its cell estimated from like compounds, by learned potentials and a fit to DFT's volumes"}, "values": {"filled_shells": {"Ba 5p": {"electrons_per_atom": 5.9, "centre_eV": -11.76, "lower_mark_eV": -12.4, "upper_mark_eV": -11.1}, "Cm 6d": {"electrons_per_atom": 1.5, "centre_eV": -2.6, "lower_mark_eV": -4.1, "upper_mark_eV": -1.7}, "Cm 5f": {"electrons_per_atom": 6.9, "centre_eV": -1.85, "lower_mark_eV": -3.0, "upper_mark_eV": -0.4}, "O 2p": {"electrons_per_atom": 5.2, "centre_eV": -1.9, "lower_mark_eV": -3.0, "upper_mark_eV": -1.0}}, "shares_within_0.3_eV_of_the_valence_band_top_percent": {"O 2p": 52, "Cm 5f": 38, "Ba 5d": 5, "the rest": 4}, "shares_within_0.3_eV_of_the_conduction_band_bottom_percent": {"Cm 5f": 45, "O 2p": 44, "Ba 5d": 5, "the rest": 5}, "shares_of_the_highest_filled_state_percent": {"O 2p": 61, "Cm 5f": 35, "Ba 5d": 1, "the rest": 3}, "shares_of_the_lowest_empty_state_percent": {"Cm 5f": 48, "O 2p": 35, "Ba 5d": 10, "the rest": 7}, "other_spins_edge_below_the_valence_band_top_eV": 0.73, "other_spins_edge_above_the_conduction_band_bottom_eV": 2.07, "top_and_bottom_have_opposite_spins": false}, "ground_state": {"method": "r²SCAN", "program": "our DFT code", "energy_above_hull_meV_per_atom": 41, "magnetic_order": "ferromagnetic"}, "notes_on_the_results": {"notes": ["The highest energy at which Ba 5p holds most of the states is −11.14 eV, and the next band begins 7.40 eV above that.", "The remaining notes are on the crystal's structure and ground state.", "A distortion to a lower symmetry strains the crystal by up to 1.2% and shifts atoms by up to 0.08 Å, which is averaged out in the structure that is given."]}, "run_times": {"this_property": ["Our DFT code, r²SCAN single point with density of states, 2 runs (15 atoms, 6×6×6 k-mesh, 10×10×10 k-mesh for the density of states, spin-polarised): 34 to 88 s each on 16 vCPUs.", "Of these, the runs added for the analysis of the shells (methods run: r²SCAN) used 9.1 vCPU-minutes.", "Of these, the runs added for the analysis of the band edges (methods run: r²SCAN) used 23 vCPU-minutes.", "A calculation may also rest on runs that weren't added for it."]}}